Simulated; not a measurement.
{"formula": "C16H16N2O2", "space_group": "P-1", "property": "Bader charges", "method": {"name": "r²SCAN+rVV10, with Bader's analysis of the density", "program": "our DFT code", "known_error": "In our tests on over 100 crystals, our DFT code's and VASP's mean charges of an element differed by 0.01 e in the median, and by about 0.3 e at most, in perchlorates, where our DFT code's match a calculation with all the electrons."}, "notes": ["Sites are numbered by element in the order of the structure's list, and are given only where an element's atoms differ by 0.05 e or more.", "A Bader charge is not an oxidation state: in a salt it's usually smaller, and in an alloy it also counts how the atoms share the space.", "Our own script averages the atoms' charges, and gives any maximum of the density on a bond between two like atoms of a non-metal or metalloid to those atoms.", "The remaining notes are on the crystal's structure and ground state.", "In a crystal of molecules, the gap in r²SCAN+rVV10 was typically 35 to 45% narrower than by G₀W₀ in our tests."], "structure": {"cell": {"a": 8.327, "b": 9.046, "c": 10.448, "alpha": 111, "beta": 95.53, "gamma": 110.63}, "sites": [["C", "2i", 0.0309, 0.4212, 0.2718], ["C", "2i", 0.0438, 0.7603, 0.7908], ["C", "2i", 0.0618, 0.4933, 0.6525], ["C", "2i", 0.0866, 0.9527, 0.3593], ["C", "2i", 0.2101, 0.2357, 0.1245], ["C", "2i", 0.2087, 0.8846, 0.2995], ["C", "2i", 0.2126, 0.8535, 0.1583], ["C", "2i", 0.2124, 0.8548, 0.7798], ["C", "2i", 0.2294, 0.5851, 0.6398], ["C", "2i", 0.3047, 0.7683, 0.7063], ["C", "2i", 0.3217, 0.8447, 0.3763], ["C", "2i", 0.3155, 0.4873, 0.556], ["C", "2i", 0.326, 0.7867, 0.0968], ["C", "2i", 0.3448, 0.3649, 0.8186], ["C", "2i", 0.4364, 0.778, 0.3164], ["C", "2i", 0.4396, 0.7498, 0.176], ["H", "2i", 0.0022, 0.352, 0.5993], ["H", "2i", 0.0102, 0.989, 0.2946], ["H", "2i", 0.1607, 0.4961, 0.2648], ["H", "2i", 0.1249, 0.8826, 0.097], ["H", "2i", 0.2076, 0.3219, 0.0736], ["H", "2i", 0.2484, 0.1368, 0.0584], ["H", "2i", 0.2428, 0.3452, 0.5035], ["H", "2i", 0.2676, 0.9958, 0.8293], ["H", "2i", 0.3042, 0.3105, 0.2291], ["H", "2i", 0.2601, 0.2582, 0.7173], ["H", "2i", 0.2635, 0.4046, 0.8873], ["H", "2i", 0.3187, 0.8666, 0.4848], ["H", "2i", 0.3298, 0.7632, -0.012], ["H", "2i", 0.4352, 0.8409, 0.698], ["H", "2i", 0.4292, 0.4759, 0.8013], ["H", "2i", 0.522, 0.7496, 0.3798], ["O", "2i", 0.037, 0.1438, 0.1356], ["O", "2i", 0.4505, 0.3106, 0.8914], ["N", "2i", 0.0633, 0.9681, 0.4832], ["N", "2i", 0.4724, 0.5601, 0.542]], "relaxed_in": "r²SCAN+rVV10", "starting_structure": "a measured one from the Crystallography Open Database"}, "values": {"mean_charges_e": {"C": 0.18, "H": 0.07, "O": -1.16, "N": -0.85}, "charges_of_unlike_sites_e": {"C1": -0.03, "C2": 0.51, "C3": -0.04, "C4": 0.65, "C5": 0.44, "C6": -0.01, "C7": -0.05, "C8": -0.02, "C9": 0.0, "C10": -0.03, "C11": -0.03, "C12": 0.66, "C13": -0.02, "C14": 0.45, "C15": -0.04, "C16": 0.51, "H1": 0.08, "H2": 0.08, "H3": 0.07, "H4": 0.07, "H5": 0.03, "H6": 0.06, "H7": 0.06, "H8": 0.07, "H9": 0.07, "H10": 0.05, "H11": 0.05, "H12": 0.09, "H13": 0.08, "H14": 0.08, "H15": 0.04, "H16": 0.08}, "mean_basin_volumes_Å3": {"C": 10.3, "H": 6.4, "O": 13.4, "N": 15.4}}, "ground_state": {"method": "r²SCAN+rVV10", "program": "our DFT code", "energy_above_hull_meV_per_atom": 243, "magnetic_order": "none"}, "notes_on_the_results": {"notes": ["The basins leave out 2% of the cell, where the density is under 0.001 electrons per bohr³.", "The remaining notes are on the crystal's structure and ground state.", "Its volume ends 8% smaller than in the measured structure from which it began. The calculation leaves out thermal and zero-point expansion."]}, "run_times": {"this_property": ["Our DFT code, r²SCAN+rVV10 single point with Bader charges (72 atoms, 60 k-points): 58 s on 16 vCPUs (Intel Xeon)."]}}